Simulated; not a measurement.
{"material": "Au₂Pb on c-BN(001)", "family": "contacts to nitride semiconductors", "design": {"semiconductor": "c-BN", "face": "(001)", "contact": "Au2Pb"}, "name": "Au₂Pb on c-BN(001)", "semiconductor": "c-BN", "semiconductor_face": "(001)", "contact": "Au2Pb", "contact_structure": "relaxed from COD 1510457", "contact_space_group": "Fd-3m", "spin": "none, so any magnetic order is left out", "terminating_element": null, "segregated_element": null, "method": "Periodic cells of alternating semiconductor and contact, each with two interfaces and its own orientation of the contact, which takes the strain. The learned potential PET-MAD chose each cell's endings and arrangement. Our DFT code then relaxed all but the semiconductor's middle in r²SCAN (PAW, 480 eV). A barrier joins r²SCAN's Fermi level to the bulk's HSE06 band edges through the electrostatic potential in that middle, with spin–orbit coupling in the valence edge. It and the interface energy are means of the cell's two interfaces. The interface energy is against the bulk semiconductor and the strained contact, whose strain energy is the learned potential's, at the chemical potentials given, which are in the middle of any range that is left free, and against the pure element for any added atoms. That with no reservoir has each cell at the potentials that favour it least, of those that the two crystals allow. A relaxation has settled once its forces are under 0.12 eV/Å and the next step promises under 0.03 eV, or once they are under 0.35 eV/Å and two steps have gained under 0.03 eV.", "check_against_measurements": {"summary": "This method failed its comparison with measurements on such contacts. Against published electron barriers of 13 contacts on GaN and AlN, it was 1.16 eV off (root mean square), though studies of n-type and p-type layers differ by more than that among themselves. Within one study, the difference between two contacts was 1.00 eV off, which is worse than the 0.42 eV of predicting none. AlGaN₂, BN, most compounds and interface energies are unchecked. That comparison came before the search was made to favour stoichiometric faces, and a rerun of most of its cases was still worse than predicting none. The calculated gaps of GaN and AlN are 3.15 and 5.61 eV, against a measured 3.43 (Liu et al., MRS Proceedings) and 6.02 (Physical Review B 82, 075208, 2010). So these values are this method's, and aren't known to be a real contact's.", "properties": {}}, "notes": ["with one cell, the barrier is that of the arrangement found, and another search could give a different one", "every interface is clean and at 0 K; the search lets the outer 3 to 4 Å of each crystal mix, which for a reactive metal can take up most or all of the contact, as that may be only 11 Å thick", "the search is short and can miss the lowest arrangement, and the barriers have no image lowering or band bending", "the k-mesh is shifted to leave out the zone's centre, so states at a band's very edge aren't sampled; a negative barrier means that the Fermi level lies in the band, and its size is rough", "VASP supplied the band edges' small steps from the k-mesh to the true extrema, and the spin–orbit shift", "in choosing the cells, any more or less N than a stoichiometric face has was priced at whichever end of the semiconductor's range of chemical potentials favours it least"], "electron_barrier_eV": 4.07, "hole_barrier_eV": 1.71, "hse06_band_gap_eV": 5.78, "interface_energy_J_per_m2": 4.6, "interface_energy_with_no_reservoir_J_per_m2": 4.63, "values_are": "means over the cells", "cells_without_a_result": 0, "barrier_standard_error_eV": 0.27, "barrier_standard_error_is": "from the 0.27 eV by which such a contact's cells usually scatter", "chemical_potentials_against_the_elements_eV": {"B": -1.32, "N": -1.32, "Au": -0.04, "Pb": -0.09}, "cells": [{"contact_face": "(100)", "contact_strains_percent": [0.5, 0.5], "area_angstrom2": 32.6, "formula": "Au12B51N51Pb7", "electron_barrier_eV": 4.07, "hole_barrier_eV": 1.71, "interface_energy_J_per_m2": 4.6, "rough_electron_barriers_at_the_semiconductors_upper_and_lower_faces_from_the_field_in_its_middle_eV": [4.27, 3.87], "k_mesh": [6, 6, 1], "largest_force_eV_per_angstrom": 0.288, "relaxation_settled": true, "thickest_mixed_layer_angstrom": 0.0, "contact_atoms": 19, "contact_atoms_over_3.6_angstrom_from_the_semiconductors": 12, "structure_from_the_learned_potential": {"lattice_angstrom": [[2.555, 5.11, 0.0], [-5.11, 2.555, 0.0], [-0.121, 1.351, 32.462]], "species": ["Pb", "Au", "Au", "Pb", "B", "B", "B", "N", "N", "N", "N", "N", "B", "B", "B", "B", "B", "N", "N", "N", "N", "N", "B", "B", "B", "B", "B", "N", "N", "N", "N", "N", "B", "B", "B", "B", "B", "N", "N", "N", "N", "N", "B", "B", "B", "B", "B", "N", "N", "N", "N", "N", "B", "B", "B", "B", "B", "N", "N", "N", "N", "N", "B", "B", "B", "B", "B", "N", "N", "N", "N", "N", "B", "B", "B", "B", "B", "N", "N", "N", "N", "N", "B", "B", "B", "B", "B", "N", "N", "N", "N", "N", "B", "B", "B", "B", "B", "N", "N", "N", "N", "N", "B", "B", "B", "N", "Pb", "Au", "Au", "Pb", "Au", "Au", "Pb", "Au", "Au", "Pb", "Au", "Au", "Pb", "Au", "Au"], "cartesian_positions_angstrom": [[-0.318, 3.356, -12.405], [-2.653, 6.685, -10.698], [0.177, 6.114, -10.681], [-2.673, 3.836, -9.822], [-1.294, 6.375, -8.917], [1.472, 3.88, -8.846], [-1.454, 1.266, -8.833], [1.28, 2.671, -8.128], [-1.295, 2.464, -8.116], [-3.809, 2.502, -8.101], [1.275, 5.122, -8.099], [-1.312, 5.154, -8.104], [-0.007, 2.566, -7.273], [-2.55, 5.126, -7.212], [-2.562, 2.537, -7.209], [-0.068, 5.088, -7.197], [-5.051, 2.574, -7.19], [0.022, 1.288, -6.329], [-2.558, 3.834, -6.328], [-0.024, 3.826, -6.323], [-0.003, 6.374, -6.294], [-2.552, 6.4, -6.29], [-3.824, 3.834, -5.414], [-1.272, 1.274, -5.417], [-1.287, 3.824, -5.413], [1.27, 3.836, -5.414], [-1.276, 6.379, -5.39], [1.277, 2.553, -4.518], [-1.28, 2.549, -4.514], [1.28, 5.111, -4.514], [-1.278, 5.098, -4.503], [-3.826, 2.556, -4.511], [0.004, 5.11, -3.607], [-2.554, 2.555, -3.605], [-2.556, 5.109, -3.608], [0.004, 0.001, -3.61], [0.002, 2.555, -3.612], [0.0, 6.387, -2.71], [-2.555, 3.832, -2.71], [-2.555, 6.387, -2.71], [0.0, 1.278, -2.71], [0.0, 3.832, -2.71], [1.278, 3.832, -1.807], [-1.278, 1.278, -1.807], [-1.278, 3.832, -1.807], [-1.278, 6.387, -1.807], [-3.832, 3.832, -1.807], [1.278, 5.11, -0.903], [-1.278, 2.555, -0.903], [-1.278, 5.11, -0.903], [-3.832, 2.555, -0.903], [-3.832, 5.11, -0.903], [-2.555, 5.11, 0.0], [0.0, 0.0, 0.0], [0.0, 2.555, 0.0], [0.0, 5.11, 0.0], [-2.555, 2.555, 0.0], [-2.555, 6.387, 0.903], [0.0, 1.278, 0.903], [0.0, 3.832, 0.903], [0.0, 6.387, 0.903], [-2.555, 3.832, 0.903], [-1.278, 3.832, 1.807], [-1.278, 6.387, 1.807], [-3.832, 3.832, 1.807], [1.278, 3.832, 1.807], [-1.278, 1.278, 1.807], [-1.278, 5.11, 2.71], [-3.832, 2.555, 2.71], [-3.832, 5.11, 2.71], [1.278, 5.11, 2.71], [-1.278, 2.555, 2.71], [0.001, 2.554, 3.612], [0.0, 5.112, 3.613], [-2.555, 2.562, 3.613], [-2.554, 5.113, 3.61], [0.001, 0.005, 3.617], [-0.002, 6.393, 4.509], [-0.003, 3.829, 4.506], [-2.559, 3.843, 4.509], [-2.559, 6.389, 4.51], [-0.007, 1.279, 4.518], [-1.28, 3.827, 5.404], [1.276, 3.826, 5.413], [-1.286, 1.272, 5.422], [-1.276, 6.4, 5.414], [-3.835, 3.842, 5.417], [-1.299, 2.552, 6.295], [-1.266, 5.118, 6.291], [1.29, 5.088, 6.321], [1.271, 2.558, 6.323], [-3.829, 2.573, 6.321], [0.032, 5.049, 7.194], [-2.562, 5.118, 7.215], [-0.026, 2.552, 7.226], [-2.567, 2.608, 7.225], [-5.089, 2.556, 7.261], [-0.088, 1.289, 8.094], [-2.526, 3.842, 8.098], [-2.435, 6.405, 8.103], [-0.044, 3.8, 8.096], [-2.53, 1.304, 8.176], [-1.286, 4.088, 8.806], [-1.248, 6.138, 8.869], [-1.246, 1.207, 8.894], [-1.325, 5.099, 9.854], [1.362, 2.756, 9.898], [-0.912, 0.967, 10.971], [-0.587, 7.651, 11.706], [-0.866, 4.541, 12.214], [-4.314, 4.459, 13.263], [-2.916, 6.975, 13.184], [0.455, 7.022, 14.431], [0.449, 3.698, 15.404], [-2.081, 5.071, 15.114], [-2.184, 8.229, 16.343], [-0.122, 5.745, 17.259], [-1.692, 3.311, 17.333], [-3.382, 5.632, 18.246], [-1.237, 7.595, 19.291], [1.695, 6.827, 19.456]]}, "structure_relaxed_in_r2scan": {"lattice_angstrom": [[2.555, 5.11, 0.0], [-5.11, 2.555, 0.0], [0.087, 1.352, 32.832]], "species": ["Pb", "Au", "Au", "Pb", "B", "B", "B", "N", "N", "N", "N", "N", "B", "B", "B", "B", "B", "N", "N", "N", "N", "N", "B", "B", "B", "B", "B", "N", "N", "N", "N", "N", "B", "B", "B", "B", "B", "N", "N", "N", "N", "N", "B", "B", "B", "B", "B", "N", "N", "N", "N", "N", "B", "B", "B", "B", "B", "N", "N", "N", "N", "N", "B", "B", "B", "B", "B", "N", "N", "N", "N", "N", "B", "B", "B", "B", "B", "N", "N", "N", "N", "N", "B", "B", "B", "B", "B", "N", "N", "N", "N", "N", "B", "B", "B", "B", "B", "N", "N", "N", "N", "N", "B", "B", "B", "N", "Pb", "Au", "Au", "Pb", "Au", "Au", "Pb", "Au", "Au", "Pb", "Au", "Au", "Pb", "Au", "Au"], "cartesian_positions_angstrom": [[-0.263, 3.112, -12.34], [-2.658, 6.708, -10.714], [0.208, 6.077, -10.745], [-2.607, 3.829, -9.786], [-1.31, 6.377, -8.903], [1.507, 3.86, -8.835], [-1.476, 1.251, -8.844], [1.278, 2.662, -8.133], [-1.287, 2.45, -8.137], [-3.81, 2.513, -8.114], [1.274, 5.109, -8.119], [-1.3, 5.136, -8.118], [-0.004, 2.556, -7.261], [-2.545, 5.117, -7.219], [-2.567, 2.532, -7.218], [-0.063, 5.088, -7.206], [-5.05, 2.572, -7.2], [0.015, 1.277, -6.327], [-2.555, 3.827, -6.335], [-0.017, 3.83, -6.327], [0.002, 6.371, -6.296], [-2.557, 6.392, -6.296], [-3.825, 3.834, -5.42], [-1.276, 1.275, -5.413], [-1.286, 3.832, -5.419], [1.274, 3.833, -5.413], [-1.278, 6.386, -5.4], [1.277, 2.552, -4.516], [-1.28, 2.555, -4.517], [1.278, 5.11, -4.515], [-1.282, 5.11, -4.506], [-3.83, 2.555, -4.509], [0.001, 5.109, -3.609], [-2.555, 2.557, -3.607], [-2.559, 5.108, -3.607], [-0.001, 0.001, -3.609], [-0.001, 2.555, -3.612], [0.0, 6.387, -2.71], [-2.555, 3.832, -2.71], [-2.555, 6.387, -2.71], [0.0, 1.278, -2.71], [0.0, 3.832, -2.71], [1.278, 3.832, -1.807], [-1.278, 1.278, -1.807], [-1.278, 3.832, -1.807], [-1.278, 6.387, -1.807], [-3.832, 3.832, -1.807], [1.278, 5.11, -0.903], [-1.278, 2.555, -0.903], [-1.278, 5.11, -0.903], [-3.832, 2.555, -0.903], [-3.832, 5.11, -0.903], [-2.555, 5.11, 0.0], [0.0, 0.0, 0.0], [0.0, 2.555, 0.0], [0.0, 5.11, 0.0], [-2.555, 2.555, 0.0], [-2.555, 6.387, 0.903], [0.0, 1.278, 0.903], [0.0, 3.832, 0.903], [0.0, 6.387, 0.903], [-2.555, 3.832, 0.903], [-1.278, 3.832, 1.807], [-1.278, 6.387, 1.807], [-3.832, 3.832, 1.807], [1.278, 3.832, 1.807], [-1.278, 1.278, 1.807], [-1.278, 5.11, 2.71], [-3.832, 2.555, 2.71], [-3.832, 5.11, 2.71], [1.278, 5.11, 2.71], [-1.278, 2.555, 2.71], [-0.0, 2.55, 3.614], [-0.0, 5.112, 3.61], [-2.555, 2.555, 3.609], [-2.555, 5.112, 3.614], [-0.001, -0.006, 3.614], [-0.0, 6.39, 4.508], [0.001, 3.831, 4.51], [-2.555, 3.835, 4.511], [-2.557, 6.388, 4.524], [-0.004, 1.27, 4.516], [-1.28, 3.826, 5.408], [1.274, 3.826, 5.426], [-1.285, 1.273, 5.413], [-1.271, 6.39, 5.418], [-3.834, 3.833, 5.421], [-1.306, 2.542, 6.298], [-1.272, 5.114, 6.303], [1.277, 5.1, 6.33], [1.26, 2.552, 6.333], [-3.833, 2.565, 6.327], [0.021, 5.054, 7.203], [-2.573, 5.106, 7.223], [-0.047, 2.551, 7.226], [-2.569, 2.598, 7.227], [-5.094, 2.555, 7.264], [-0.105, 1.293, 8.121], [-2.541, 3.825, 8.115], [-2.462, 6.408, 8.122], [-0.065, 3.802, 8.107], [-2.537, 1.305, 8.196], [-1.31, 4.07, 8.802], [-1.263, 6.146, 8.871], [-1.252, 1.195, 8.925], [-1.35, 5.09, 9.851], [1.305, 2.765, 9.868], [-0.953, 1.015, 11.023], [-0.583, 7.791, 11.963], [-0.981, 4.809, 12.116], [-4.664, 4.44, 13.462], [-3.047, 6.845, 13.164], [0.365, 7.311, 14.701], [0.305, 4.094, 15.231], [-2.333, 5.205, 15.605], [-2.288, 8.084, 16.585], [0.074, 5.573, 17.638], [-1.072, 2.988, 17.406], [-3.02, 5.131, 18.593], [-1.139, 7.46, 19.583], [1.721, 6.608, 19.779]]}}], "run_times": ["structure search with the learned potential PET-MAD (121 atoms): 897 s on 16 vCPUs (AMD EPYC).", "r²SCAN relaxation in our DFT code (121 atoms): 166 s on 16 vCPUs (Intel Xeon).", "r²SCAN single point in our DFT code (121 atoms): 430 s on 16 vCPUs (Intel Xeon)."]}